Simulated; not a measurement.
{"formula": "Ca2CuFeO3S", "space_group": "P4/nmm", "property": "pair of antisites", "of": {"defect": "Cu and Fe on each other's sites", "charge": 0}, "method": {"name": "r²SCAN supercell, relaxed in a fixed cell", "program": "dft", "known_error": "It wasn't checked against measurement; in our tests larger cells changed it by up to 0.52 eV, and may change it by more where the two atoms aren't neighbours or leave their sites."}, "notes": ["Two nearby atoms of unlike elements, from among Ca, Cu and Fe, were exchanged in an antiferromagnetic supercell of 128 atoms that repeats every 10.7 Å, and all atoms were relaxed in the fixed cell.", "Only the neutral defect was calculated, though in a crystal with a gap a charged one may cost less.", "An element's sites are numbered in the order in which the structure lists them.", "The remaining notes are on the crystal's structure and ground state.", "r²SCAN can choose the wrong magnetic order, or give one to a crystal that really has none."], "caution": "The crystal's structure or ground state is in some doubt; see the notes after the results.", "values": {"energy_to_exchange_two_nearby_atoms_eV": 2.08}, "structure": {"origin_choice": 2, "cell": {"a": 3.8, "c": 14.951}, "sites": [["Ca", "2c", 0.25, 0.25, 0.1894], ["Ca", "2c", 0.25, 0.25, 0.4137], ["Cu", "2a", 0.75, 0.25, 0], ["Fe", "2c", 0.25, 0.25, 0.6893], ["O", "2c", 0.25, 0.25, 0.5629], ["O", "4f", 0.75, 0.25, 0.2877], ["S", "2c", 0.25, 0.25, 0.9027]], "relaxed_in": "r²SCAN", "starting_structure": "a calculated one from the Materials Project"}, "ground_state": {"method": "r²SCAN", "program": "dft", "energy_above_hull_meV_per_atom": 15, "magnetic_order": "antiferromagnetic"}, "notes_on_the_results": {"notes": ["The cheapest pair is Cu–Fe (5.02 Å), whose exchange takes 2.08 eV.", "The mean distance to the atoms that were nearest to each site goes from 2.39 to 2.34 Å with Fe on Cu's site (4 S) and from 1.92 to 1.99 Å with Cu on Fe's site (5 O, which end at 1.92 to 2.26 Å). The distances that shorten by 0.4 Å or more, to under 3.6 Å, are 1 Ca–Ca from 3.80 to 3.36 Å and 6 O–O from 3.80 to 3.35 Å.", "The exchanged atoms' moments: Fe +3.1 μB, against +3.6 on its own site; Cu +0.5 μB, against +0.0 on its own site. Each is counted in a sphere whose size follows the atom's shortest bond, so part of a change can come from that. The crystal's gap in r²SCAN is 1.07 eV, and the swap leaves no level deep in it, and no free electrons or holes. Its empty levels lie down to about 0.2 eV under the conduction band, and its filled levels lie up to about 0.1 eV above the valence band.", "The swap is set against the supercell relaxed without it, which lies 0.15 eV under the undistorted crystal. A learned potential (PET-OMat) finds the crystal itself ready to distort, as DFT does, so DFT started from the undistorted crystal. Other minima weren't looked for, and one may be lower. Also relaxed: Ca2–Cu (6.47 Å), 1.57 eV higher; Ca1–Cu (3.41 Å), 1.84 eV higher; Ca1–Fe (3.24 Å), 1.90 eV higher; Ca2–Fe (3.10 Å), 1.91 eV higher.", "The remaining notes are on the crystal's structure and ground state.", "Without a U, the gap in r²SCAN of a compound with moments on an open d shell can be several times too narrow."]}, "run_times": {"this_property": ["The learned potential PET-OMat, relaxations of a supercell with an antisite pair (128 atoms, 5 defect positions): 64 s on 16 vCPUs (AMD EPYC).", "r²SCAN relaxation in a fixed cell, 6 runs (128 atoms, 4 k-points, spin-polarised): from 2.5 min (5 steps) to 8.0 min (15 steps) on 16 vCPUs (Intel Xeon), summing to 34 min.", "r²SCAN single point, 13 runs (spin-polarised): from 23 s (32 atoms, 32 k-points) to 4.6 min (128 atoms, 4 k-points) on 16 vCPUs (Intel Xeon), summing to 33 min.", "r²SCAN single point (32 atoms, 16 k-points, spin-polarised): 40 s on 4 vCPUs (Intel Xeon).", "Together these used 18 vCPU-hours.", "Its runs, timed or not, include those on the perfect crystal."]}}